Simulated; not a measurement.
{"formula": "Na2SrGeS4", "space_group": "R3c", "property": "band gap", "method": {"name": "HSE06, without phonons or spin–orbit coupling, but for the values that name the coupling", "program": "dft", "known_error": "In our tests on 150 semiconductors to which it gave 1 to 4 eV, HSE06 missed the measured gap by 0.3 eV on average, and was up to about 1 eV too narrow in ionic ones."}, "values": {"band_gap_eV": 3.82, "gap_type": "direct", "valence_top_at": "Γ", "conduction_bottom_at": "Γ", "least_direct_gap_eV": 3.82, "band_gap_with_spin_orbit_eV": 3.82}, "structure": {"cell": {"a": 23.673, "c": 6.948}, "sites": [["Na", "18b", 0.0064, 0.4648, 0], ["Na", "18b", 0.0673, 0.358, 0.8134], ["Sr", "18b", 0.145, 0.0103, 0.2739], ["Ge", "18b", -0.0003, 0.191, 0.7778], ["S", "18b", 0.002, 0.2532, 0.5322], ["S", "18b", 0.0082, 0.1064, 0.6821], ["S", "18b", 0.0741, 0.2534, 0.9915], ["S", "18b", 0.1852, 0.4258, 0.6112]], "relaxed_in": "r²SCAN", "starting_structure": "a measured one from the Crystallography Open Database"}, "measured": ["The measured optical gap is 3.8 eV, at an unstated temperature, from the absorption edge, taken here to be of the form with space group R3c (Wu et al., 2019).", "A measured optical gap includes the effect of vibrations, which usually narrow it, by as much as 1 eV in the widest gaps. The exciton's binding lowers it too, and only some calculations include that. It can lie above a calculated one where the gap is indirect or forbidden, or where it is read from a Tauc plot, which depends on the kind of transition that is assumed."], "ground_state": {"method": "r²SCAN", "program": "dft", "energy_above_hull_meV_per_atom": 0, "band_gap_eV": 3.18, "magnetic_order": "none"}, "notes_on_the_results": {"notes": ["Spin–orbit coupling doesn't change the gap in r²SCAN on this structure, and so is taken not to change HSE06's."]}, "run_times": {"this_property": ["HSE06 single point with band energies (48 atoms, 5 k-points, bands at 5 k-points): 67 s on 32 vCPUs (AMD EPYC).", "r²SCAN+SOC single point with band energies (48 atoms, 8 k-points, with a search for the band edges over many further k-points): 12 min on 16 vCPUs (Intel Xeon).", "Together these used 3.7 vCPU-hours.", "Of these, the runs added for a study of the band edges with spin–orbit coupling (methods run: r²SCAN+SOC) used 3.1 vCPU-hours.", "A calculation may also rest on runs that weren't added for it."]}}